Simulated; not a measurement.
{"formula": "Ba2Ti13O22", "space_group": "P2_1", "property": "magnetic ground state among collinear orders", "method": {"name": "r²SCAN+U (U = 1.4 eV on Ti)", "program": "dft", "known_error": "On oxides and halides with a U in our tests, it told rightly whether a magnet has a net moment or is an antiferromagnet in 158 of 184, missed measured ordered moments by 0.3 μB on average, and gave an order to 10 of 11 that really have none. Its competing phases and elements may have used any of our builds. Put on one zero, their energies agreed within 0.13 meV per atom in nine of ten, but about one magnetic run in fifty ended in another state."}, "notes": ["The moments are spins alone, and a site's is that within a sphere whose radius is about 0.4 of its atom's shortest bond.", "A label such as Ti7 counts that element's sites, in the structure's order.", "A U can give moments to a compound with one d electron that really has none, as it does the metal SrVO₃, and VO₂, whose ions really pair.", "With a U, an order of the d orbitals can distort a crystal far more than it really does."], "caution": "Some of these results are doubtful; see the notes after them.", "values": {"magnetic_order": "antiferromagnetic", "kind_of_order_is_decided_in_this_method": true, "net_moment_μB_per_formula_unit": 0.0, "site_moments_μB": {"Ti7": [0.67, -0.67], "Ti1": [0.54, -0.54], "Ti13": [0.57, -0.57], "Ti3": [0.67, -0.67], "Ti2": [0.6, -0.6], "Ti12": [0.6, -0.6], "Ti6": [0.6, -0.6], "Ti9": [0.61, -0.61], "Ti4": [0.58, -0.58], "Ti10": [0.54, -0.54], "Ti5": [0.53, -0.53], "Ti8": [0.56, -0.56], "O7": [0.04, -0.04], "O15": [0.04, -0.04], "O8": [0.04, -0.04]}, "list_of_orders": [{"order": "spins opposed in all of the Ti–Ti pairs at 2.79 Å, all at 2.83 Å, none at 2.93 Å, all at 2.95 Å, none at 2.98 Å, none at 3.97 Å, none at 4.05 Å, none at 4.07 Å and all at 4.10 Å", "energy_meV_per_magnetic_atom": -6.8}, {"order": "spins opposed in none of the Ti–Ti pairs at 2.79 Å, all at 2.83 Å, half at 2.93 Å, half at 2.95 Å, 1/3 at 2.98 Å, half at 3.97 Å, half at 4.05 Å, none at 4.07 Å and half at 4.10 Å", "energy_meV_per_magnetic_atom": -4.7}, {"order": "spins opposed in all of the Ti–Ti pairs at 2.79 Å, all at 2.83 Å, all at 2.93 Å, all at 2.95 Å, none at 2.98 Å, none at 3.97 Å, none at 4.05 Å, none at 4.07 Å and none at 4.10 Å", "energy_meV_per_magnetic_atom": -3.8}, {"order": "spins opposed in none of the Ti–Ti pairs at 2.79 Å, all at 2.83 Å, half at 2.93 Å, all at 2.95 Å, 2/3 at 2.98 Å, all at 3.97 Å, none at 4.05 Å, all at 4.07 Å and none at 4.10 Å", "energy_meV_per_magnetic_atom": -1.8}, {"order": "the ground state's order (spins opposed in all of the Ti–Ti pairs at 2.79 Å, all at 2.83 Å, all at 2.93 Å, half at 2.95 Å, 1/3 at 2.98 Å, half at 3.97 Å, half at 4.05 Å, none at 4.07 Å and half at 4.10 Å)", "energy_meV_per_magnetic_atom": -0.2}, {"order": "spins opposed in none of the Ti–Ti pairs at 2.79 Å, all at 2.83 Å, none at 2.93 Å, all at 2.95 Å, none at 2.98 Å, all at 3.97 Å, none at 4.05 Å, none at 4.07 Å and all at 4.10 Å", "energy_meV_per_magnetic_atom": 0}, {"order": "spins opposed in none of the Ti–Ti pairs at 2.79 Å, all at 2.83 Å, half at 2.93 Å, none at 2.95 Å, 1/3 at 2.98 Å, none at 3.97 Å, all at 4.05 Å, all at 4.07 Å and all at 4.10 Å", "energy_meV_per_magnetic_atom": 4.9}]}, "structure": {"cell": {"a": 7.821, "b": 14.127, "c": 7.827, "beta": 98.16}, "sites": [["Ba", "2a", 0.0784, 0, 0.0786], ["Ba", "2a", 0.4183, 0.826, 0.4208], ["Ti", "2a", 0.0094, 0.9139, 0.4899], ["Ti", "2a", 0.062, 0.2312, 0.3106], ["Ti", "2a", 0.0839, 0.749, 0.0792], ["Ti", "2a", 0.1803, 0.2634, 0.6845], ["Ti", "2a", 0.1818, 0.0663, 0.6803], ["Ti", "2a", 0.1908, 0.5938, 0.4406], ["Ti", "2a", 0.2539, 0.4142, 0.2514], ["Ti", "2a", 0.3108, 0.7617, 0.8124], ["Ti", "2a", 0.3133, 0.2335, 0.0462], ["Ti", "2a", 0.3193, 0.5653, 0.8133], ["Ti", "2a", 0.4144, 0.0769, 0.4168], ["Ti", "2a", 0.4464, 0.5948, 0.1909], ["Ti", "2a", 0.4877, 0.9122, 0.0107], ["O", "2a", 0.0309, 0.8381, 0.2769], ["O", "2a", 0.0369, 0.1631, 0.5359], ["O", "2a", 0.0379, 0.4944, 0.2917], ["O", "2a", 0.113, 0.3126, 0.0996], ["O", "2a", 0.1236, 0.6652, 0.8641], ["O", "2a", 0.1253, 0.1682, 0.878], ["O", "2a", 0.138, 0.8188, 0.6476], ["O", "2a", 0.149, 0.5089, 0.6418], ["O", "2a", 0.2084, 0.3355, 0.4575], ["O", "2a", 0.2303, 0.9911, 0.4686], ["O", "2a", 0.2539, 0.6701, 0.2518], ["O", "2a", 0.2564, 0.1533, 0.2595], ["O", "2a", 0.2675, 0.8363, 0.0279], ["O", "2a", 0.2972, 0.4933, 0.041], ["O", "2a", 0.3552, 0.01, 0.8548], ["O", "2a", 0.3613, 0.3218, 0.845], ["O", "2a", 0.3747, 0.6585, 0.6224], ["O", "2a", 0.3765, 0.1591, 0.6265], ["O", "2a", 0.4087, 0.513, 0.4049], ["O", "2a", 0.4631, 0.993, 0.23], ["O", "2a", 0.4653, 0.332, 0.2044], ["O", "2a", 0.4677, 0.6653, 0.9626]], "relaxed_in": "r²SCAN+U (U = 1.4 eV on Ti)", "starting_structure": "a measured one from the Crystallography Open Database"}, "ground_state": {"method": "r²SCAN+U", "program": "dft", "energy_above_hull_meV_per_atom": 0}, "notes_on_the_results": {"notes": ["By their coarse meshes of k-points, the list's energies can be several meV off.", "The crystal's relaxation began in space group Cmce with 74 atoms in the primitive cell, and didn't keep that symmetry.", "The lowest calculated mixture of competing phases rests on the fitted energy of Ti, with which that metal's compounds are usually off by 0.1 eV for each of its atoms, and seldom by over 0.3. Alloys and other metal-rich compounds of Ti are left out in r²SCAN+U, and one of them might lower the mixture.", "Spins are opposed in all of the Ti10–Ti8 pairs at 2.77 Å and in all of the Ti4–Ti5 pairs at 2.78 Å. The pairs that O bridges at over 140° are Ti–O–Ti at 3.86 to 4.01 Å (161 to 169°), all parallel; Ti–O–Ti at 4.08 Å (171°), all opposed; and Ti–O–Ti at 4.13 Å (161 to 176°), 2/5 opposed.", "This is the lowest state found from 84 collinear starts. The list's distances and energies, per magnetic atom, are from rougher runs with fewer k-points, on the structure relaxed from parallel spins. With the two compared states relaxed and with the full k-points, this state lies 29 meV per magnetic atom below the state that parallel spins led to. The order that is lowest in the list has no final run to set against this one, so the pattern of the opposed spins is in doubt. Some spins of a parallel start turned over by themselves, so there is no relaxed parallel state to compare with. The list leaves out further states, from −0.7 up. In the list, the states at −6.8, −4.7, −3.8, −1.8 and 0 are metals. The atoms that count as magnetic here are 92% of the Ti.", "This order ends lower than in the list, after a relaxation that shifts atoms by up to 0.16 Å.", "The electrons with a U may settle in several states, and this is the lowest that a search found in this cell. The orbitals with a U have less symmetry than the starting structure, and the atoms were free to follow."]}}